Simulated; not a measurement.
{"formula": "TaHI6", "space_group": "P-1", "property": "Bader charges", "method": {"name": "r²SCAN+rVV10, with Bader's analysis of the density", "program": "our DFT code", "known_error": "In our tests on over 100 crystals, our DFT code's and VASP's mean charges of an element differed by 0.01 e in the median, and by about 0.3 e at most, in perchlorates, where our DFT code's match a calculation with all the electrons."}, "notes": ["Sites are numbered by element in the order of the structure's list, and are given only where an element's atoms differ by 0.05 e or more.", "A Bader charge is not an oxidation state: in a salt it's usually smaller, and in an alloy it also counts how the atoms share the space.", "Our own script averages the atoms' charges, and gives any maximum of the density on a bond between two like atoms of a non-metal or metalloid to those atoms.", "The values leave out spin–orbit coupling.", "The remaining notes are on the crystal's structure and ground state.", "With spin–orbit coupling a gap in r²SCAN+rVV10 is usually too narrow, so it needn't be nearer the real one than the gap without."], "caution": "The crystal's structure or ground state is in some doubt; see the notes after the results.", "values": {"mean_charges_e": {"Ta": 1.89, "H": 0.1, "I": -0.33}, "charges_of_unlike_sites_e": {"I1": -0.38, "I2": -0.39, "I3": -0.23}, "mean_basin_volumes_Å3": {"Ta": 14.3, "H": 4.9, "I": 43.6}}, "structure": {"cell": {"a": 7.055, "b": 7.032, "c": 7.595, "alpha": 91.01, "beta": 116.01, "gamma": 119.55}, "sites": [["Ta", "1a", 0, 0, 0], ["H", "1d", 0.5, 0, 0], ["I", "2i", 0.1473, 0.2361, 0.7572], ["I", "2i", 0.1643, 0.3932, 0.2512], ["I", "2i", 0.488, 0.0768, 0.2352]], "relaxed_in": "r²SCAN+rVV10", "starting_structure": "a calculated one from the Alexandria database"}, "ground_state": {"method": "r²SCAN+rVV10", "program": "our DFT code", "energy_above_hull_meV_per_atom": 26, "magnetic_order": "none"}, "notes_on_the_results": {"notes": ["The remaining notes are on the crystal's structure and ground state.", "At its size, the gap in r²SCAN+rVV10 is typically 20 to 40% too narrow, by our tests, and can be under half the real one."]}, "run_times": {"this_property": ["Our DFT code, r²SCAN+rVV10 single point with Bader charges (8 atoms, 168 k-points): 20 s on 16 vCPUs (Intel Xeon)."]}}